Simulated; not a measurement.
{"formula": "Pt2SbTe2", "space_group": "P6_3/mmc", "property": "orbital make-up of the electronic states", "method": {"name": "r²SCAN+rVV10, with Löwdin's projections of the states", "program": "our DFT code", "known_error": "In our tests on 61 crystals, our DFT code and VASP agreed within 0.05 eV on a centre and 1 point on a share nine times in ten, but another choice of orbitals often changes a share by 10 to 60% of itself, and typically moves a centre by 0.1 eV, or by 0.3 for an early metal's d and 0.7 for a metal's p."}, "notes": ["Our DFT code projects the states on free atoms' orbitals, made orthogonal by Löwdin's method, and our own script averages over energy, so counts and shares are approximate.", "A shell's centre is the mean energy of the middle 80% of its filled states, over all its element's atoms, and its marks are the means around their 10% and 90% points. Its count includes its share of the bonds, so a formally empty shell has one too.", "Energies are from the Fermi level, and states are counted down to −12 eV, or −17 for Sb 5s, Sb 5p, Te 5s and Te 5p. A shell may have gaps between its marks, so its centre is a mean and needn't be a level. Weight in a distant band can pull a mark far out, and the centre too.", "Densities of states are of both spins, and are converged to about 5%, except beside narrow peaks and in dips. Those at the Fermi level are averaged over about 0.1 eV, so beside a steep edge they take in its tail.", "The rest of the states lies in shells that aren't named, such as most elements' outer s, or in no orbital, as between the atoms. Most metals' empty p shells aren't projected on, so their neighbours' counts and shares take in part of that weight.", "These states are calculated without spin–orbit coupling, which would split Pt 5d, Sb 5p and Te 5p."], "values": {"filled_shells": {"Pt 5d": {"electrons_per_atom": 8.9, "centre_eV": -3.96, "lower_mark_eV": -5.9, "upper_mark_eV": -1.9}, "Sb 5s": {"electrons_per_atom": 1.7, "centre_eV": -10.07, "lower_mark_eV": -11.7, "upper_mark_eV": -3.6}, "Sb 5p": {"electrons_per_atom": 3.2, "centre_eV": -4.43, "lower_mark_eV": -7.3, "upper_mark_eV": -1.1}, "Te 5s": {"electrons_per_atom": 1.9, "centre_eV": -11.85, "lower_mark_eV": -13.1, "upper_mark_eV": -6.2}, "Te 5p": {"electrons_per_atom": 4.1, "centre_eV": -3.71, "lower_mark_eV": -6.4, "upper_mark_eV": -0.8}}, "states_at_the_fermi_level_per_eV_per_atom": 0.34, "mean_states_per_eV_per_atom_in_ranges_from_the_fermi_level": {"−1.5 to 0 eV": 0.45, "−0.3 to 0 eV": 0.37, "0 to 0.3 eV": 0.33, "0 to 1.5 eV": 0.39}, "shares_at_the_fermi_level_percent": {"Te 5p": 51, "Pt 5d": 30, "Sb 5p": 11, "Te 5s": 2, "Sb 5s": 2, "the rest": 6}, "states_at_the_fermi_level_per_eV_per_atom_of_its_element": {"Pt 5d": 0.25, "Sb 5s": 0.027, "Sb 5p": 0.18, "Te 5s": 0.017, "Te 5p": 0.42}}, "structure": {"cell": {"a": 4.091, "c": 16}, "sites": [["Pt", "4e", 0, 0, 0.1608], ["Sb", "2c", "1/3", "2/3", 0.25], ["Te", "4f", "1/3", "2/3", 0.5807]], "relaxed_in": "r²SCAN+rVV10", "starting_structure": "a calculated one from the Alexandria database"}, "ground_state": {"method": "r²SCAN+rVV10", "program": "our DFT code", "energy_above_hull_meV_per_atom": 31, "magnetic_order": "none"}, "notes_on_the_results": {"notes": ["Within 1.5 eV of the Fermi level the density of states, per eV and atom and averaged over about 0.1 eV, is highest (0.72) at the lower end of that range. Within 1.5 eV of the Fermi level it is lowest (0.20) at +1.40 eV."]}, "run_times": {"this_property": ["Our DFT code, r²SCAN+rVV10 single point with density of states (10 atoms, 300 k-points, 1,444-point k-mesh for the density of states): 19 s on 16 vCPUs (AMD EPYC)."]}}